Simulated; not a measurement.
{"formula": "C24H18CuN2O8", "space_group": "P-1", "property": "electric field gradients and quadrupole couplings", "method": {"name": "r²SCAN+rVV10", "program": "dft", "known_error": "In our tests on 74 crystals, none a known magnet or with a U, 83 quadrupole couplings lay typically 10% from the measured ones, but small ones can be far off, and in four salts with nearly degenerate d orbitals Fe's Mössbauer splittings were mostly 1.6 to 3 times too large."}, "notes": ["The gradients are for atoms at rest. Vzz is the tensor's principal value of largest size. A coupling is the size of eQVzz/h, for the isotope's tabulated quadrupole moment Q (Stone, IAEA, INDC(NDS)-0833, 2021). A site's number counts its element's sites in the structure's order.", "The gradients are those of the magnetic state, whose order, uneven filling of the orbitals or slight distortion can give a site a gradient or an asymmetry that the structure's symmetry forbids. Where it makes a site's atoms differ, the largest is given. An NQR line leaves out the hyperfine field of that order, which would split it.", "Our tests had no ²H, and no ¹⁴N in a molecule. Where water or a CH₃, NH₃ or NH₄ group turns, a measured coupling is an average, and can be far smaller.", "The remaining notes are on the crystal's structure and ground state.", "r²SCAN binds monovalent Cu in oxides too weakly against divalent Cu and the metal, by about 0.1 eV for each Cu atom in our test against measurement. So it makes Cu₂O unstable against CuO and Cu, though the real one is stable.", "Without a U, the gap in r²SCAN+rVV10 of a compound with moments on an open d shell can be several times too narrow.", "r²SCAN+rVV10 can choose the wrong magnetic order, or give one to a crystal that really has none."], "caution": "Some of these results are doubtful; see the notes after them.", "structure": {"cell": {"a": 6.457, "b": 8.094, "c": 10.942, "alpha": 83.37, "beta": 77.25, "gamma": 76.56}, "sites": [["N", "2i", 0.042, 0.9871, 0.1739], ["H", "2i", 0.0294, 0.2509, 0.7891], ["H", "2i", 0.074, 0.2505, 0.5604], ["H", "2i", 0.097, 0.2422, 0.3777], ["H", "2i", 0.1197, 0.2227, 0.1526], ["H", "2i", 0.2476, 0.4496, 1.0032], ["H", "2i", 0.387, 0.0305, 0.8925], ["H", "2i", 0.387, 0.6226, 0.4413], ["H", "2i", 0.4757, 0.2225, 0.3169], ["H", "2i", 0.4839, 0.87, 0.3043], ["Cu", "1a", 0, 0, 0], ["C", "2i", 0.0078, 0.9972, 0.4319], ["C", "2i", 0.0068, 0.1434, 0.747], ["C", "2i", 0.0286, 0.1421, 0.6186], ["C", "2i", 0.063, 0.1307, 0.3472], ["C", "2i", 0.0781, 0.1214, 0.2204], ["C", "2i", 0.3307, 0.4316, 0.9067], ["C", "2i", 0.3309, 0.7424, 0.88], ["C", "2i", 0.3823, 0.2718, 0.8599], ["C", "2i", 0.3892, 0.5714, 0.8308], ["C", "2i", 0.4626, 0.6083, 0.3433], ["C", "2i", 0.4815, 0.2539, 0.7333], ["C", "2i", 0.502, 0.4494, 0.2951], ["O", "2i", 0.1836, 0.7696, 0.9782], ["O", "2i", 0.3329, 0.1369, 0.9378], ["O", "2i", 0.4246, 0.8567, 0.8183], ["O", "2i", 0.4391, 0.319, 0.3722]], "relaxed_in": "r²SCAN+rVV10", "starting_structure": "a measured one from the Crystallography Open Database"}, "values": {"sites": {"N": {"Vzz_1e21_V_per_m2": -5.82, "asymmetry": 0.14, "isotope": "14N", "quadrupole_coupling_size_MHz": 2.88, "highest_NQR_line_MHz": 2.25}, "H1": {"Vzz_1e21_V_per_m2": 2.8, "asymmetry": 0.08, "isotope": "2H", "quadrupole_coupling_size_MHz": 0.193, "highest_NQR_line_MHz": 0.149}, "H2": {"Vzz_1e21_V_per_m2": 2.88, "asymmetry": 0.08, "isotope": "2H", "quadrupole_coupling_size_MHz": 0.199, "highest_NQR_line_MHz": 0.153}, "H3": {"Vzz_1e21_V_per_m2": 2.86, "asymmetry": 0.08, "isotope": "2H", "quadrupole_coupling_size_MHz": 0.198, "highest_NQR_line_MHz": 0.152}, "H4": {"Vzz_1e21_V_per_m2": 2.83, "asymmetry": 0.08, "isotope": "2H", "quadrupole_coupling_size_MHz": 0.196, "highest_NQR_line_MHz": 0.151}, "H5": {"Vzz_1e21_V_per_m2": 2.91, "asymmetry": 0.06, "isotope": "2H", "quadrupole_coupling_size_MHz": 0.201, "highest_NQR_line_MHz": 0.154}, "H6": {"Vzz_1e21_V_per_m2": 2.73, "asymmetry": 0.2, "isotope": "2H", "quadrupole_coupling_size_MHz": 0.188, "highest_NQR_line_MHz": 0.151}, "H7": {"Vzz_1e21_V_per_m2": 2.89, "asymmetry": 0.07, "isotope": "2H", "quadrupole_coupling_size_MHz": 0.2, "highest_NQR_line_MHz": 0.153}, "H8": {"Vzz_1e21_V_per_m2": 2.78, "asymmetry": 0.19, "isotope": "2H", "quadrupole_coupling_size_MHz": 0.192, "highest_NQR_line_MHz": 0.153}, "H9": {"Vzz_1e21_V_per_m2": 2.87, "asymmetry": 0.07, "isotope": "2H", "quadrupole_coupling_size_MHz": 0.199, "highest_NQR_line_MHz": 0.152}, "Cu": {"Vzz_1e21_V_per_m2": -8.9, "asymmetry": 0.29, "Vzz_axis": "at 84° to its shortest bond (to O)", "isotope": "63Cu", "quadrupole_coupling_size_MHz": 47.3, "highest_NQR_line_MHz": 24.0}, "C1": {"Vzz_1e21_V_per_m2": 3.3, "asymmetry": 0.35}, "C2": {"Vzz_1e21_V_per_m2": 3.13, "asymmetry": 0.85}, "C3": {"Vzz_1e21_V_per_m2": 2.8, "asymmetry": 0.08}, "C4": {"Vzz_1e21_V_per_m2": 2.9, "asymmetry": 0.09}, "C5": {"Vzz_1e21_V_per_m2": 3.14, "asymmetry": 0.89}, "C6": {"Vzz_1e21_V_per_m2": 2.23, "asymmetry": 0.08}, "C7": {"Vzz_1e21_V_per_m2": 3.57, "asymmetry": 0.47}, "C8": {"Vzz_1e21_V_per_m2": -3.18, "asymmetry": 0.23}, "C9": {"Vzz_1e21_V_per_m2": 1.25, "asymmetry": 0.74}, "C10": {"Vzz_1e21_V_per_m2": 2.1, "asymmetry": 0.2}, "C11": {"Vzz_1e21_V_per_m2": 2.33, "asymmetry": 0.22}, "C12": {"Vzz_1e21_V_per_m2": -3.21, "asymmetry": 0.03}, "O1": {"Vzz_1e21_V_per_m2": 10.6, "asymmetry": 0.91, "isotope": "17O", "quadrupole_coupling_size_MHz": 6.54, "highest_NQR_line_MHz": 1.75}, "O2": {"Vzz_1e21_V_per_m2": 14.8, "asymmetry": 0.66, "isotope": "17O", "quadrupole_coupling_size_MHz": 9.14, "highest_NQR_line_MHz": 2.56}, "O3": {"Vzz_1e21_V_per_m2": -11.3, "asymmetry": 0.77, "isotope": "17O", "quadrupole_coupling_size_MHz": 6.99, "highest_NQR_line_MHz": 1.92}, "O4": {"Vzz_1e21_V_per_m2": 14.1, "asymmetry": 0.68, "isotope": "17O", "quadrupole_coupling_size_MHz": 8.7, "highest_NQR_line_MHz": 2.43}}}, "ground_state": {"method": "r²SCAN+rVV10", "program": "dft", "energy_above_hull_meV_per_atom": 224, "magnetic_order": "ferromagnetic", "kind_of_order_is_decided_in_this_method": false}, "notes_on_the_results": {"notes": ["By Löwdin's projections, Cu's d orbitals hold 9.31 electrons, and dxy + dx²−y² − (dxz + dyz)/2 − dz² is −0.58, with z along the axis of Vzz. These counts move charge from anions to cations, so they compare only between sites with like neighbours, and to about 0.03 electron. A positive imbalance makes Vzz more positive, but uneven p orbitals, which aren't counted, often outweigh it.", "Where the asymmetry is near 1, Vzz's sign and axis say little.", "The remaining notes are on the crystal's structure and ground state.", "The magnetic order is undecided, since the lowest states are too close to rank with confidence."]}, "run_times": {"this_property": ["r²SCAN+rVV10 single point with electric field gradients (53 atoms, 96 k-points, spin-polarised): 88 s on 16 vCPUs (AMD EPYC).", "r²SCAN+rVV10 single point (53 atoms, 96 k-points, spin-polarised): 1.7 min on 16 vCPUs (AMD EPYC).", "Together these used 50 vCPU-minutes."]}}